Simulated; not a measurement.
{"property": "XPS core-level shifts at a defect", "host": "α-quartz SiO₂", "formula": "SiO2", "space_group": "P3_221", "defect": "C on a site of Si next to an interstitial Li", "symbol": "C_Si–Li_i(+1)", "charge": 1, "series": ["Core-level shifts of C in α-quartz SiO₂", "Core-level shifts of Li in α-quartz SiO₂", "Core-level shifts of the host's atoms around a guest on a site of Si next to an interstitial Li in α-quartz SiO₂"], "method": "Every value is calculated by DFT, and not measured, in the plane-wave PAW program VASP 6.6.1. The cell has 144 sites, on a lattice from r²SCAN in our DFT code, with one mean-value k-point, a cutoff of 410 eV and the PAW files C, Li_GW, O and Si_GW. The start is the lowest state of this charge in an earlier search of many sites, shapes and spins, in r²SCAN and HSE06. Its relaxation is in the meta-GGA r²SCAN, as a closed shell. That state's bonds, charges and core levels are used to choose at most three atoms, within 5.5 Å of the defect. On that structure, r²SCAN, the screened hybrid HSE06 and the GGA PBEsol give each one's binding energy as the difference of two total energies (ΔSCF), without and with a whole core hole. Its electron leaves the cell, the valence electrons relax, and the atoms and the other core electrons are held. The hole has no spin, and there is no spin–orbit coupling. Such an energy holds a constant of the PAW file, so only its shift is given, from a reference in the same supercell. Our own code aligns each cell with the perfect one by its far atoms' core levels, and takes out the potential of a charged defect's images, as Kumagai and Oba's point charges (Phys. Rev. B 89, 195205) in the crystal's calculated static permittivity. Bader charges are from critic2, with the smooth valence density summed in the whole density's basins, so they can differ from all-electron ones. The warm-ups start from neutral atoms' density, which in a charged cell draws a harmless warning from VASP's mixer (BRMIX).", "definitions": "A positive shift is to a higher binding energy. It's that between two peaks of one sample, with one Fermi level, in the limit of few defects. A defect that moves the Fermi level also moves all the peaks together, which isn't counted. A charged defect's own potential is counted, with no screening by free carriers or by a nearby defect of the other sign. The initial-state part is from the Kohn–Sham core level in the ground state, and the screening part is the rest, which is negative where the electrons screen the hole better than at the reference. The final state is the one that an SCF with a closed shell reached, and there are no satellites, widths or intensities. Few atoms lie beside a dilute defect, so a shift doesn't show that its peak could be seen. A small v is a vacancy.", "lab_check": "This method missed its lab check, whose mark was a mean miss of 25%. On 36 shifts of a host's atom with one or two known bonds changed, r²SCAN's mean miss was 0.63 eV, or 56% of the measured shifts' mean size (59% in HSE06 and 52% in PBEsol). Of the 34 that were measured at 0.3 eV or more, it gave 33 the right sign and 1 almost no shift, but it gave the smaller shift of Si–H in silicon the wrong sign. All are lines of O, C, Si, Ge or As, so no metal's line was checked, and none was measured at a lone defect in a bulk crystal. They are of the same bond at a surface, at an interface or in a film, where its strain, screening and charge differ. Our shift was too large in 13 of the 14 where our defect was charged (mostly O–H), and too small in 15 of the 22 where it was neutral. On 6 shifts between two forms of a guest, mostly in heavily doped or implanted samples, r²SCAN's mean miss was 2.55 eV (89%), with every sign right. Most of that miss is from two shifts in SiO₂ between forms of opposite charge, which it made about 2.5 times too large.", "known_error": "In our tests in r²SCAN, a cell about twice as large moved 35 shifts at 16 charged defects by a mean 0.02 eV (1.5% of their mean size) and at most 0.08, and 12 shifts at 6 neutral ones by a mean 0.04 eV (6%) and at most 0.15, at a deep defect in silicon. A cutoff of 600 eV with harder PAW files for the light elements moved 20 shifts by a mean 0.01 eV (0.7%). Like atoms' core levels in the perfect cells differ by up to 0.04 eV, and mostly by under 0.01, so a shift of under 0.1 eV means little. Searching 61 defects again, with three times the random moves, found a lower state at 7 of their 183 stable charges (4%).", "lines": [{"line": "C 1s", "atom": "C1", "which": "the defect's own C", "neighbours_in_r²SCAN": "4 O at 1.37 to 1.43 Å", "Bader_charge_in_r²SCAN_e": 2.29, "against": "the line of C_Si(0) in the same crystal", "shift_eV": {"r²SCAN": 1.16, "HSE06": 1.18, "PBEsol": 1.13}, "agreement_between_methods": "The three methods agree on the sign. They span 0.05 eV, or 4% of their mean size.", "parts_in_r²SCAN_eV": {"initial_state": 1.22, "screening": -0.06}, "alignment_and_images_included_in_r²SCAN_eV": 0.73, "reference_sites_in_r²SCAN": [{"neighbours": "4 O at 1.39 to 1.40 Å", "Bader_charge_e": 2.32}]}, {"line": "Li 1s", "atom": "Li2", "which": "the defect's own Li", "neighbours_in_r²SCAN": "4 O at 1.95 to 2.03 Å and 1 C at 2.50 Å", "Bader_charge_in_r²SCAN_e": 0.87, "against": "the line of Li_i(+1) in the same crystal", "shift_eV": {"r²SCAN": 0.05, "HSE06": 0.07, "PBEsol": 0.05}, "agreement_between_methods": "The three methods agree that it's within 0.1 eV of zero. They span 0.02 eV.", "parts_in_r²SCAN_eV": {"initial_state": -0.01, "screening": 0.06}, "alignment_and_images_included_in_r²SCAN_eV": -0.06, "reference_sites_in_r²SCAN": [{"neighbours": "4 O at 1.95 to 1.98 Å and 2 Si at 2.55 to 2.60 Å", "Bader_charge_e": 0.87}]}, {"line": "O 1s", "atom": "O6", "which": "the O whose bonds the defect changes most, or one of several such, which is on or near a site of its own, 1.4 Å from the nearest part of the defect", "neighbours_in_r²SCAN": "1 C at 1.43 Å, 1 Si at 1.68 Å and 1 Li at 1.95 Å", "Bader_charge_in_r²SCAN_e": -1.39, "against": "the line of O in the perfect crystal", "shift_eV": {"r²SCAN": 1.65, "HSE06": 1.7, "PBEsol": 1.64}, "agreement_between_methods": "The three methods agree on the sign. They span 0.06 eV, or 4% of their mean size.", "parts_in_r²SCAN_eV": {"initial_state": 1.89, "screening": -0.24}, "alignment_and_images_included_in_r²SCAN_eV": 0.68, "reference_sites_in_r²SCAN": [{"neighbours": "2 Si at 1.61 to 1.62 Å", "Bader_charge_e": -1.62}]}], "structure_in_r²SCAN": {"shape": "One C lies on a 4-fold site of Si, with 4 O at 1.37 to 1.43 Å. One Li lies between the sites, with 4 O at 1.95 to 2.03 Å and 1 C at 2.50 Å. Those two atoms are 2.50 Å apart.", "largest_force_eV_per_Å": 0.03, "triplet_above_the_closed_shell_at_this_structure_and_k_point_eV": 6.86, "nearest_and_most_shifted_atoms": {"columns": "atom, x, y and z (Å from the defect's middle), Bader charge (e), and initial-state shift (eV; C 1s, Li 1s, O 1s and Si 2p) from its own site in the perfect crystal, or for one of the defect's own atoms from its reference", "rows": ["C1 1.252 -0.005 0.009 +2.29 +1.22", "Li2 -1.251 0.005 -0.009 +0.87 -0.01", "O3 2.026 0.480 -1.005 -1.39 +1.64", "O4 2.005 -0.497 1.036 -1.40 +1.64", "O5 0.346 -0.986 -0.513 -1.40 +1.90", "O6 0.345 0.986 0.515 -1.39 +1.89", "O7 -2.837 -0.662 1.049 -1.63 +1.44", "O8 -2.857 0.665 -1.061 -1.63 +1.46", "Si9 -3.918 -0.009 -0.002 +3.23 +1.17", "Si10 2.529 1.899 -1.690 +3.23 +1.07", "Si11 2.506 -1.927 1.703 +3.23 +1.09", "Si12 0.209 2.130 1.731 +3.23 +1.23", "Si13 0.213 -2.132 -1.725 +3.23 +1.21", "Si14 -2.406 2.046 -1.827 +3.23 +0.90", "Si15 -2.409 -2.053 1.809 +3.23 +0.89", "O16 -0.951 1.739 -2.435 -1.62 +0.84"]}, "references": {"C_Si(0)": "One C lies on a 4-fold site of Si, with 4 O at 1.39 to 1.40 Å.", "Li_i(+1)": "One Li lies between the sites, with 4 O at 1.95 to 1.98 Å and 2 Si at 2.55 to 2.60 Å."}, "primitive_cell_Å": ["4.9192 0.0000 0.0000", "-2.4596 4.2602 0.0000", "0.0000 0.0000 5.4160"], "supercell_matrix": [[-2, 1, 0], [-2, -3, 0], [2, 1, 2]], "nearest_image_Å": 13}, "run_times": ["r²SCAN relaxation in VASP, with core levels and a triplet's single point, 3 runs (144 to 145 atoms): 675 to 919 s each on 16 vCPUs (AMD EPYC, Intel Xeon).", "r²SCAN relaxation of the perfect cell in VASP, with core levels and Bader charges (144 atoms): 271 s on 16 vCPUs (Intel Xeon).", "r²SCAN single point in VASP, and its Bader charges in critic2, 4 runs (144 to 145 atoms): 191 to 264 s each on 16 vCPUs (AMD EPYC, Intel Xeon).", "r²SCAN single points without a core hole and with each, in VASP, from a semilocal warm-up, 4 runs (144 to 145 atoms): 248 to 604 s each on 16 vCPUs (AMD EPYC).", "HSE06 single point without a core hole, in VASP, from a semilocal warm-up, 4 runs (144 to 145 atoms): 511 to 641 s each on 16 vCPUs (AMD EPYC).", "HSE06 single point with a core hole, in VASP, from a semilocal warm-up, 6 runs (144 to 145 atoms): 548 to 1,044 s each on 16 vCPUs (AMD EPYC, Intel Xeon).", "PBEsol single points without a core hole and with each, in VASP, from a semilocal warm-up, 4 runs (144 to 145 atoms): 157 to 356 s each on 16 vCPUs (AMD EPYC).", "PBEsol single point without a core hole, in VASP, from a semilocal warm-up (144 atoms): 74 s on 16 vCPUs (Intel Xeon)."]}